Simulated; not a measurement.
{"formula": "TiIrGa5", "space_group": "P4/mmm", "property": "Mössbauer parameters", "of": {"nucleus": "193Ir"}, "method": {"name": "r²SCAN", "program": "dft", "known_error": "These runs use's own PAW data, which differ from the ground state's."}, "notes": ["Spin–orbit coupling is left out, which can move the gradients at and beside Ir. In our tests it moved some heavy elements' by next to nothing, and Bi's in Bi₂Se₃ by over half."], "values": {"sites": {"Ir": {"isomer_shift_mm_per_s": -0.17, "quadrupole_splitting_mm_per_s": 0.99, "Vzz_1e21_V_per_m2": 6.43, "asymmetry": 0, "Vzz_axis": "along c"}}}, "structure": {"cell": {"a": 4.171, "c": 6.502}, "sites": [["Ti", "1a", 0, 0, 0], ["Ir", "1b", 0, 0, 0.5], ["Ga", "1c", 0.5, 0.5, 0], ["Ga", "4i", 0, 0.5, 0.2852]], "relaxed_in": "r²SCAN", "starting_structure": "a calculated one from the Alexandria database"}, "ground_state": {"method": "r²SCAN", "program": "dft", "energy_above_hull_meV_per_atom": 43, "magnetic_order": "none"}, "notes_on_the_results": {"notes": ["The parameters are for atoms at rest. Velocities are for the γ ray of 73 keV. The splitting has the sign of eQVzz, for the ground level's tabulated quadrupole moment Q of +751 mb (Stone, IAEA, INDC(NDS)-0833, 2021).", "By Löwdin's projections in the DFT code, Ir's d orbitals hold 8.18 electrons, and dxy + dx²−y² − (dxz + dyz)/2 − dz² is +0.02, with z along the axis of Vzz. These counts move charge from anions to cations, so they compare only between sites with like neighbours, and to about 0.03 electron. A positive imbalance makes Vzz more positive, but uneven p orbitals, which aren't counted, often outweigh it.", "The isomer shift is against Ir metal, from the density at the nucleus by a straight line that is fitted to the measured shifts of 7 sites. So few sites make the known error itself unsure, and five of them are complex ions, which we calculated in salts of our own choice."]}, "run_times": {"this_property": ["r²SCAN single point with electric field gradients (7 atoms, 3,528 k-points): 67 s on 4 vCPUs (Intel Xeon).", "r²SCAN single point with electric field gradients on a coarser k-mesh as a check (7 atoms, 1,620 k-points): 14 s on 4 vCPUs (Intel Xeon).", "r²SCAN single point (7 atoms, 720 k-points): 15 s on 4 vCPUs (AMD EPYC).", "Together these used 6.4 vCPU-minutes."]}}